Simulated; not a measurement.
{"formula": "Eu2GeS4", "space_group": "P2_1", "property": "electric field gradients and quadrupole couplings", "method": {"name": "r²SCAN", "program": "dft", "known_error": "In our tests on 74 crystals, none a known magnet or with a U, 83 quadrupole couplings lay typically 10% from the measured ones, but small ones can be far off, and in four salts with nearly degenerate d orbitals Fe's Mössbauer splittings were mostly 1.6 to 3 times too large."}, "notes": ["The gradients are for atoms at rest. Vzz is the tensor's principal value of largest size. A coupling is the size of eQVzz/h, for the isotope's tabulated quadrupole moment Q (Stone, IAEA, INDC(NDS)-0833, 2021). A site's number counts its element's sites in the structure's order.", "Spin–orbit coupling is left out, which can move the gradients at and beside Eu. In our tests it moved some heavy elements' by next to nothing, and Bi's in Bi₂Se₃ by over half.", "We haven't compared a gradient at Eu with measurement, so the known error doesn't cover it.", "The gradients are those of the magnetic state, whose order, uneven filling of the orbitals or slight distortion can give a site a gradient or an asymmetry that the structure's symmetry forbids. Where it makes a site's atoms differ, the largest is given. An NQR line leaves out the hyperfine field of that order, which would split it.", "The remaining notes are on the crystal's structure and ground state.", "r²SCAN can make the volume of a compound of divalent Eu 5% too small.", "r²SCAN puts europium's filled 4f states too high, so the real gap may be much wider than r²SCAN's.", "r²SCAN can choose the wrong magnetic order, or give one to a crystal that really has none."], "values": {"sites": {"Eu1": {"Vzz_1e21_V_per_m2": -7.35, "asymmetry": 0.1, "isotope": "151Eu", "quadrupole_coupling_size_MHz": 160, "highest_NQR_line_MHz": 48.0}, "Eu2": {"Vzz_1e21_V_per_m2": 5.39, "asymmetry": 0.52, "isotope": "151Eu", "quadrupole_coupling_size_MHz": 118, "highest_NQR_line_MHz": 33.7}, "Ge": {"Vzz_1e21_V_per_m2": -1.29, "asymmetry": 0.46, "isotope": "73Ge", "quadrupole_coupling_size_MHz": 6.13, "highest_NQR_line_MHz": 1.0}, "S1": {"Vzz_1e21_V_per_m2": 12.2, "asymmetry": 0.06, "Vzz_axis": "towards a neighbouring Ge", "isotope": "33S", "quadrupole_coupling_size_MHz": 20.5, "highest_NQR_line_MHz": 10.3}, "S2": {"Vzz_1e21_V_per_m2": 13.3, "asymmetry": 0.04, "Vzz_axis": "towards a neighbouring Ge", "isotope": "33S", "quadrupole_coupling_size_MHz": 22.3, "highest_NQR_line_MHz": 11.2}, "S3": {"Vzz_1e21_V_per_m2": 14.6, "asymmetry": 0.15, "Vzz_axis": "towards a neighbouring Ge", "isotope": "33S", "quadrupole_coupling_size_MHz": 24.5, "highest_NQR_line_MHz": 12.3}, "S4": {"Vzz_1e21_V_per_m2": 14.1, "asymmetry": 0.22, "Vzz_axis": "towards a neighbouring Ge", "isotope": "33S", "quadrupole_coupling_size_MHz": 23.7, "highest_NQR_line_MHz": 12.0}}}, "structure": {"cell": {"a": 6.646, "b": 6.793, "c": 8.025, "beta": 107.98}, "sites": [["Eu", "2a", 0.2161, 0, 0.0519], ["Eu", "2a", 0.2605, 0.9899, 0.5655], ["Ge", "2a", 0.2344, 0.53, 0.8035], ["S", "2a", 0.011, 0.2647, 0.264], ["S", "2a", 0.0302, 0.2644, 0.7487], ["S", "2a", 0.4155, 0.5763, 0.0826], ["S", "2a", 0.4298, 0.5639, 0.6256]], "relaxed_in": "r²SCAN", "starting_structure": "a calculated one from the Materials Project"}, "ground_state": {"method": "r²SCAN", "program": "dft", "energy_above_hull_meV_per_atom": 0, "magnetic_order": "ferromagnetic"}, "notes_on_the_results": {"notes": ["By Löwdin's projections, S2's p orbital along the axis of Vzz holds 1.31 electrons, and the two across it 1.66 each on average; S3's p orbital along the axis of Vzz holds 1.31 electrons, and the two across it 1.69 each on average; S4's p orbital along the axis of Vzz holds 1.31 electrons, and the two across it 1.69 each on average. These counts move charge from anions to cations, so they compare only between sites with like neighbours, and to about 0.03 electron. In our tests such counts followed large changes of a gradient, but not always those of about 10%."]}, "run_times": {"this_property": ["r²SCAN single point with electric field gradients (14 atoms, 120 k-points, spin-polarised): 53 s on 16 vCPUs (AMD EPYC).", "r²SCAN single point (14 atoms, 120 k-points, spin-polarised): 72 s on 16 vCPUs (AMD EPYC).", "Together these used 33 vCPU-minutes."]}}